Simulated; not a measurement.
{"material": "amorphous Ge₃₆Sb₃₀Te₃₄", "family": "infrared chalcogenide glasses", "design": {"base": "Te", "second": "Ge", "second_percent": 36, "third": "Sb", "third_percent": 30, "fourth": null, "fourth_percent": 0}, "nominal_atomic_percent": {"Ge": 36.0, "Sb": 30.0, "Te": 34.0}, "method": "A learned potential (a NEP) cooled 6 melts of about 100 atoms (starting temperature 1200 K) at 0.7 K/ps, under 0.3 GPa, and another, PET-MAD, annealed them. r²SCAN+rVV10 then relaxed each glass's atoms and volume at 0 K. The melts were cooled under a load, which was chosen to bring six trial glasses near their measured densities. So fast a quench leaves more disorder than a real glass has, and the composition may really crystallise or unmix. The cells were relaxed in r²SCAN+rVV10 at one k-point, without spin, first by VASP and then more tightly by our DFT code, which moved a cell's atoms by up to 0.57 Å. The density, the neighbours, the spectrum and HSE06's levels are our DFT code's, of the cells as it left them. The moduli, the formation energy and any dielectric constant are VASP's, of the cells as VASP had left them. A cell counts as relaxed if no force is over 0.15 eV/Å. A learned potential proposes how the ions follow a strain or a field, and directions in which it slides are pinned. That can leave one cell's modulus a fifth too high. The moduli are Voigt's averages, an upper bound. Neighbours are counted within 0.4 Å of the sum of their covalent radii but not across four-membered rings, and their means are over the atoms. The mean bond length averages each kind of bond's median. The formation energy is from the elements' crystals and molecules, whose runs had their own cutoff and k-meshes, with no correction. The electrons' responses are plain r²SCAN's. The spectrum is our DFT code's, of independent electrons on a 2×2×2 mesh, with the empty bands raised by HSE06's shift. Tauc's line is fitted where α is 100,000 to 400,000 per cm. The index is at 1550 nm, from that spectrum alone. The index leaves out the defects' absorption, below the Tauc gap or under 0.25 eV in r²SCAN. A nearly gapless cell's index can be a fifth from the others'.", "check_against_measurements": {"summary": "Against measurements on chalcogenide films and glasses, this method's mean error, and its root-mean-square error in a change, were: density 3% low and 4% (32 cases, and 1 with no value); Young's modulus 14% low and 20% (32 cases); index 7% high and 11% (18 cases); dielectric constant κ 4% high and 24% (8 cases, and 2 with no value); Tauc gap 22% low and 29% (27 cases). Over amorphous materials of all sorts, they were 1% high and 2% for 50 bond lengths, and 1% high and 13% for 53 coordination numbers. Between like materials the Tauc gap did no better than predicting no change. There were too few cases to judge dielectric constant κ. No formation energy or thermal conductivity was compared. The check didn't have our DFT code's relaxation, spectra and levels, so the errors with those are untested.", "properties": {"density": {"bar": "met", "least_change_taken_as_resolved": "10%"}, "Young's modulus": {"bar": "missed, with an error in a change of 20%, against a bar of 13% and 44% for predicting no change", "least_change_taken_as_resolved": "22%"}, "refractive index": {"bar": "missed, with an error in a change of 11%, against a bar of 3.5% and 22% for predicting no change", "least_change_taken_as_resolved": "13%"}, "mean bond length": {"bar": "missed, with an error in a change of 2.7% among films, against a bar of 2% and 22% for predicting no change", "least_change_taken_as_resolved": "4%"}, "mean coordination number": {"bar": "missed, with an error in a change of 13% (15% among films), against a bar of 10% and 69% for predicting no change", "least_change_taken_as_resolved": "17%"}}, "failed": {"Tauc gap, between like materials": "an error in a change of 29%, against a bar of 9% and 24% for predicting no change"}}, "density_g_per_cm3": {"mean": 5.653, "standard_error": 0.05, "cells": 6}, "youngs_modulus_gpa": null, "refractive_index": {"mean": 5.031, "standard_error": 0.095, "cells": 6}, "tauc_gap_ev": {"mean": 0.385, "standard_error": 0.009, "cells": 6}, "mean_coordination": {"mean": 3.103, "standard_error": 0.01, "cells": 6}, "mean_bond_length_angstrom": {"mean": 2.709, "standard_error": 0.006, "cells": 6}, "formation_energy_ev_per_atom": {"mean": 0.091, "standard_error": 0.003, "cells": 6}, "reuss_lower_bound_on_youngs_modulus_gpa": null, "neighbours": {"Ge": {"Ge": {"number": 1.491, "median_distance_angstrom": 2.483}, "Sb": {"number": 0.935, "median_distance_angstrom": 2.697}, "Te": {"number": 1.389, "median_distance_angstrom": 2.677}}, "Sb": {"Ge": {"number": 1.122, "median_distance_angstrom": 2.697}, "Sb": {"number": 1.211, "median_distance_angstrom": 2.913}, "Te": {"number": 0.878, "median_distance_angstrom": 2.871}}, "Te": {"Ge": {"number": 1.471, "median_distance_angstrom": 2.677}, "Sb": {"number": 0.775, "median_distance_angstrom": 2.871}}}, "spectrum": {"note": "Near and below the gap it includes the defect states that so fast a quench leaves. There one cell's transition can dominate, and so coarse a mesh can exaggerate it. Points that those lowest transitions dominate are left out.", "photon_energy_ev": [0.9, 1.4, 1.9, 2.4, 2.9, 3.4], "epsilon_2": [11.338, 14.878, 18.105, 19.95, 19.561, 17.825]}, "each_cells_hse06_gap_between_levels_at_gamma_ev": null, "hse06_shift_of_the_spectrum_ev": 0.227, "each_cells_refractive_index": [4.828, 5.106, 5.217, 5.192, 4.645, 5.186], "notes_on_the_results": {"why_null": "Values of each_cells_hse06_gap_between_levels_at_gamma_ev, youngs_modulus_gpa and reuss_lower_bound_on_youngs_modulus_gpa that aren't known to be sound are left out.", "remarks": ["Cell 1 gave no response to a field. As VASP had left it, its gap in r²SCAN is under 0.25 eV, which is too narrow for a finite field.", "Cell 2 gave no response to a field. As VASP had left it, its gap in r²SCAN is under 0.25 eV, which is too narrow for a finite field.", "Cell 4 gave no response to a field. As VASP had left it, its gap in r²SCAN is under 0.25 eV, which is too narrow for a finite field.", "HSE06's highest filled and lowest empty levels at Γ may be a defect's.", "HSE06's shift is how much further apart it puts the six levels on each side of the gap, on average, than r²SCAN does.", "Tauc's line is fitted to the cells' mean r²SCAN spectrum of independent electrons, raised by HSE06's shift, where α is 100,000 to 400,000 cm⁻¹.", "The cells that have a spectrum have a mean density of 5.653 g/cm³.", "These cells' mean spectrum absorbs at the index's wavelength (α is about 80,000 cm⁻¹), so that figure is the real part."]}, "run_times": ["melt and quench on a learned NEP in LAMMPS, and an anneal on PET-MAD-S 1.6, 6 runs (100 atoms): 985 to 1,676 s each on 4 vCPUs (AMD EPYC).", "r²SCAN+rVV10 relaxation in our DFT code, 6 runs (100 atoms): 59 to 201 s each on 8 vCPUs (AMD EPYC).", "r²SCAN optical spectrum and HSE06 levels in our DFT code, 6 runs (100 atoms): 107 to 166 s each on 16 vCPUs (AMD EPYC)."]}